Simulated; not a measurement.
{"formula": "Ni14AlAs", "space_group": "P4/mmm", "property": "relaxed structure and formation energy", "method": {"name": "r²SCAN", "program": "dft", "known_error": "On magnetic metals in our tests, it missed measured formation enthalpies by 0.08 eV per atom and volumes by 2% on average. Its competing phases and elements may have used any of our builds. Put on one zero, their energies agreed within 0.13 meV per atom in nine of ten, but about one magnetic run in fifty ended in another state."}, "notes": ["A learned potential took the relaxation's first steps, and DFT finished it. No distortion of lower symmetry was looked for, except any that an order of spins or orbitals brings, so the crystal may be unstable against one.", "The hull is built from a list of measured and predicted phases of these elements, in the same method. Most of those were relaxed by a learned potential and then loosely by DFT, which in a few left the potential's cell as it was.", "In our tests the cohesive energies of 22 transition metals missed by 0.4 eV per atom on average, and a compound carries its elements' errors in proportion.", "The states at the Fermi level are averaged over about 0.1 eV.", "A label such as Ni1 counts that element's sites, in the structure's order.", "The formation energy is relative to ferromagnetic fcc Ni, fcc Al and black As (not its usual form).", "Our list of phases has no other structure of this formula, so none was compared.", "r²SCAN can give a metal moments that are too large, or that the real one lacks, and can choose the wrong order."], "caution": "Some of these results are doubtful; see the notes after them.", "structure": {"cell": {"a": 4.974, "c": 6.997}, "sites": [["Ni", "1a", 0, 0, 0], ["Ni", "1c", 0.5, 0.5, 0], ["Ni", "2e", 0, 0.5, 0.5], ["Ni", "2f", 0, 0.5, 0], ["Ni", "8r", 0.2497, 0.2497, 0.2452], ["Al", "1b", 0, 0, 0.5], ["As", "1d", 0.5, 0.5, 0.5]], "relaxed_in": "r²SCAN", "before_relaxation": {"source": "a calculated one from the Alexandria database", "space_group": "P4/mmm", "cell": {"a": 5.04, "c": 7.033}, "sites": [["Ni", "1a", 0, 0, 0], ["Ni", "1c", 0.5, 0.5, 0], ["Ni", "2e", 0, 0.5, 0.5], ["Ni", "2f", 0, 0.5, 0], ["Ni", "8r", 0.2499, 0.2499, 0.2465], ["Al", "1b", 0, 0, 0.5], ["As", "1d", 0.5, 0.5, 0.5]]}}, "values": {"formation_energy_eV_per_atom": -0.111, "energy_above_hull_meV_per_atom": 50, "cohesive_energy_eV_per_atom": 4.59, "band_gap_eV": 0.0, "states_at_fermi_level_per_eV_per_atom": 1.19, "unenhanced_sommerfeld_coefficient_mJ_per_K2_per_mol_of_atoms": 2.8, "density_g_per_cm3": 8.86, "volume_Å3_per_atom": 10.82, "magnetic_order": "ferromagnetic", "kind_of_order_is_decided_in_this_method": false, "net_moment_μB_per_formula_unit": 7.87, "dimensions_of_bonding": 3, "is_polar": false, "nearest_neighbours_Å": {"Ni–Ni": 2.46, "Ni–Al": 2.49, "Ni–As": 2.49}, "neighbours": {"Ni1, Ni2 and Ni4": "12 Ni at 2.46 to 2.49 Å [cuboctahedron]", "Ni3": "2 Al at 2.49 Å, 2 As at 2.49 Å and 8 Ni at 2.50 Å", "Ni5": "10 Ni at 2.46 to 2.50 Å, 1 Al at 2.50 Å and 1 As at 2.51 Å", "Al": "12 Ni (4 at 2.49 and 8 at 2.50 Å) [cuboctahedron]", "As": "12 Ni (4 at 2.49 and 8 at 2.51 Å) [AsNi₁₂ cuboctahedron]"}, "lowest_mixture_of_other_formulas": [{"formula": "Ni", "share_of_atoms": 0.562}, {"formula": "Ni5AlAs", "space_group": "P4/mmm", "share_of_atoms": 0.438, "formation_energy_eV_per_atom": -0.369, "structure_is_by_analogy": true}], "energy_above_that_mixture_meV_per_atom": 50}, "notes_on_the_results": {"notes": ["The relaxed crystal is itself among the listed phases, one from Alexandria.", "The magnetic order is undecided, since the lowest states are too close to rank with confidence."]}, "run_times": {"relaxation_and_ground_state": ["The learned potential PET-OMat, first guess at the structure, which DFT may not use (16 atoms): 10 s on 4 vCPUs (AMD EPYC).", "r²SCAN single point, 12 runs (16 atoms): from 15 s (64 k-points, spin-polarised) to 48 s (256 k-points, spin-polarised, light settings) on 4 vCPUs, summing to 6.0 min.", "r²SCAN single point, 5 runs (spin-polarised): from 22 s (16 atoms, 256 k-points, light settings) to 2.5 min (32 atoms, 600 k-points) on 16 vCPUs, summing to 4.9 min.", "r²SCAN relaxation, 3 runs: from 12 s (16 atoms, 216 k-points, 6 steps) to 85 s (32 atoms, 128 k-points, spin-polarised, 5 steps) on 16 vCPUs, summing to 1.9 min.", "r²SCAN single point with band energies (16 atoms, 1,200 k-points, bands at 144 k-points, spin-polarised): 55 s on 16 vCPUs (Intel Xeon).", "Together these used 2.5 vCPU-hours."]}}